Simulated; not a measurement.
{"material": "Al₀.₁₂₅Ga₀.₈₇₅N/In₀.₃₁₂₅Al₀.₅₆₂₅Ga₀.₁₂₅N on ZnO(0001)", "family": "junctions of wurtzite nitrides and oxides", "design": {"substrate": "ZnO", "face": "0001", "first": "Al0.125Ga0.875N", "second": "In0.3125Al0.5625Ga0.125N"}, "junction": "Al₀.₁₂₅Ga₀.₈₇₅N/In₀.₃₁₂₅Al₀.₅₆₂₅Ga₀.₁₂₅N on ZnO(0001)", "substrate": "ZnO", "face": "0001", "method": "VASP 6.6.1, with our DFT code for larger cells. Each layer is strained to the substrate's lattice and relaxed in r²SCAN+rVV10. Its band edges are HSE06's, plus the shift that spin–orbit coupling gives the valence edge in r²SCAN. A superlattice of the two, relaxed in r²SCAN, lines them up. An alloy's conduction edge is the centre of its lowest unfolded valley. For the second layer, our DFT code then relaxed the small cell and several random ones of 256 atoms in r²SCAN+rVV10, under the same strain, and calculated their levels in HSE06. The random cells' mean edges take the place of the small cell's. They are lined up with that cell by the mean potential at their atoms. The two programs' energies are matched at the small cell's highest filled and lowest empty levels, and our DFT code's unfolded weights are scaled to match VASP's in the small cell. The superlattice, the spin–orbit shift and the structures that are shown are the small cell's.", "check_against_measurements": {"summary": "Against ten measured wurtzite junctions, all with GaN or ZnO as one side, changes in the barrier for holes were worse than predicting none. That comes from ScAlN on GaN, which missed a second-hand value (Jin et al., 2020, as quoted by Lonergan et al., 2026) by 0.79 eV. Our DFT code gives the same barrier within 0.01, and the cause is unchecked. Scandium was left out of these rules after that was seen. The other nine missed by 0.07 on average, where their measured barriers average only 0.11 and none is over 0.25, so they miss the bar too. Of four barriers for electrons, two came out at about half the measured value, and one at over twice it. Larger barriers are unchecked, and the gaps weren't scored.", "properties": {"barrier for electrons": {"bar": "missed, with only four measured junctions against the six needed, which were 0.18 eV off on barriers that average 0.33", "least_change_taken_as_resolved": "0.35 eV"}, "barrier for holes": {"bar": "missed, with an error in a change of 0.25 eV, or 0.09 without one junction with scandium, where predicting no change has 0.17 and the bar is half of that", "least_change_taken_as_resolved": "0.35 eV"}}, "failed": {"barrier for holes, counting one junction with scandium, which was then left out of the family": "an error in a change of 0.25 eV, against a bar of 0.09 and 0.17 for predicting no change"}}, "limits": "The atoms are at rest and the interfaces abrupt. Each layer is taken as coherent and uniform, whether or not it could be grown so. This method's gaps are mostly too small, by up to about 0.3 eV in cubic III–V compounds, 0.5 in cubic II–VI ones and 0.9 in ZnO, so it can close a narrow gap that is really open. On this polar face the layers' polarisation gives them fields. The barriers are the steps at the interfaces, without those. In the second layer, the small cell lines indium up in a chain, which tends to lift and split its top valence levels. That is why the edges are from larger cells. The splitting and the structures that are shown, the superlattice's too, have the chain, and aren't the random alloy's. The random cells' standard errors are only from the scatter between them, and their edges aren't known to have converged with their size. In the second layer, the highest level of some random cells is a tail state with little of Γ's weight, and their band itself lies lower. The alloy of the first layer has only its small cell. An alloy's small cell can split its top valence bands without any strain, which lifts its valence edge. The small cell also mixes the valleys, so the conduction edge can lie 0.3 eV or more above the cell's lowest level, and is then uncertain by about 0.1. The line-up is the mean over two cuts of the alloy's cell, of which the first is shown. The check against measurements was made without the larger cells, so it doesn't test that step.", "definition": "A barrier is the step in energy that a carrier meets in passing from the first layer into the second, as the mean of the superlattice's two interfaces. For electrons it is the second layer's conduction edge less the first's, and for holes the first layer's valence edge less the second's.", "barriers_eV": {"HSE06": {"electrons": -0.311, "holes": 0.082}, "HSE06 with spin–orbit coupling": {"electrons": -0.311, "holes": 0.081}}, "alignment_as_calculated": "of type II, with electrons in the second layer and holes in the first, whose edges lie 2.94 eV apart, though its smaller barrier is near enough to zero for the method's error to change the type", "fields_along_0001_in_the_superlattices_layers_MV_per_cm": [2.0, -1.6], "first_layer": {"material": "Al0.125Ga0.875N", "cell": "one special quasirandom structure of 32 atoms", "unstrained_a_by_Vegards_law_A": 3.172, "mean_strain_in_plane_percent": 1.77, "strain_along_growth_axis_percent": -0.8, "mean_tensile_stress_in_plane_GPa": 7.7, "mean_bond_lengths_A": {"Al–N": 1.913, "Ga–N": 1.964}, "band_gap_eV": {"HSE06": 3.246, "HSE06 with spin–orbit coupling": 3.247}, "HSE06_valleys_above_conduction_edge_eV": {"Γ": [0.0], "U": [2.16, 2.16, 2.16], "M": [2.81, 2.82, 2.81], "K": [3.18]}, "r2SCAN_splitting_of_top_two_valence_bands_by_strain_and_the_cells_low_symmetry_eV": 0.11, "structure_before_relaxing": {"cell_A": [[6.456, 0.0, 0.0], [-3.228, 5.591, 0.0], [0.0, 0.0, 10.202]], "symbols": ["Al", "N", "Ga", "N", "Ga", "N", "Ga", "N", "Ga", "N", "Al", "N", "Ga", "N", "Ga", "N", "Ga", "N", "Ga", "N", "Ga", "N", "Ga", "N", "Ga", "N", "Ga", "N", "Ga", "N", "Ga", "N"], "positions_A": [[0.0, 1.864, 1.275], [0.0, 1.864, 3.188], [1.614, 0.932, 3.826], [1.614, 0.932, 0.638], [0.0, 1.864, 6.376], [0.0, 1.864, 8.289], [1.614, 0.932, 8.927], [1.614, 0.932, 5.739], [-1.614, 4.659, 1.275], [-1.614, 4.659, 3.188], [0.0, 3.727, 3.826], [0.0, 3.727, 0.638], [-1.614, 4.659, 6.376], [-1.614, 4.659, 8.289], [0.0, 3.727, 8.927], [0.0, 3.727, 5.739], [3.228, 1.864, 1.275], [3.228, 1.864, 3.188], [4.842, 0.932, 3.826], [4.842, 0.932, 0.638], [3.228, 1.864, 6.376], [3.228, 1.864, 8.289], [4.842, 0.932, 8.927], [4.842, 0.932, 5.739], [1.614, 4.659, 1.275], [1.614, 4.659, 3.188], [3.228, 3.727, 3.826], [3.228, 3.727, 0.638], [1.614, 4.659, 6.376], [1.614, 4.659, 8.289], [3.228, 3.727, 8.927], [3.228, 3.727, 5.739]]}, "structure_after_relaxing": {"cell_A": [[6.456, 0.0, 0.0], [-3.228, 5.591, 0.0], [0.0, 0.0, 10.228]], "symbols": ["Al", "N", "Ga", "N", "Ga", "N", "Ga", "N", "Ga", "N", "Al", "N", "Ga", "N", "Ga", "N", "Ga", "N", "Ga", "N", "Ga", "N", "Ga", "N", "Ga", "N", "Ga", "N", "Ga", "N", "Ga", "N"], "positions_A": [[-0.0, 1.866, 1.273], [0.0, 1.906, 3.176], [1.608, 0.935, 3.809], [1.575, 0.951, 0.68], [0.0, 1.871, 6.368], [0.0, 1.866, 8.32], [1.61, 0.932, 8.944], [1.612, 0.933, 5.764], [-1.611, 4.658, 1.271], [-1.579, 4.639, 3.23], [0.0, 3.722, 3.805], [-0.0, 3.685, 0.674], [-1.606, 4.656, 6.366], [-1.609, 4.659, 8.326], [-0.0, 3.724, 8.945], [0.0, 3.724, 5.708], [3.228, 1.862, 1.262], [3.228, 1.864, 3.211], [4.848, 0.935, 3.809], [4.881, 0.951, 0.68], [3.228, 1.862, 6.377], [3.228, 1.86, 8.335], [4.846, 0.932, 8.944], [4.844, 0.933, 5.764], [1.611, 4.658, 1.271], [1.579, 4.639, 3.23], [3.228, 3.729, 3.819], [3.228, 3.73, 0.659], [1.606, 4.656, 6.366], [1.609, 4.659, 8.326], [3.228, 3.729, 8.934], [3.228, 3.727, 5.773]]}}, "second_layer": {"material": "In0.3125Al0.5625Ga0.125N", "cell": "one special quasirandom structure of 32 atoms, and 6 random cells of 256 for its edges", "unstrained_a_by_Vegards_law_A": 3.25, "mean_strain_in_plane_percent": -0.68, "strain_along_growth_axis_percent": 1.06, "mean_tensile_stress_in_plane_GPa": -1.6, "mean_bond_lengths_A": {"Al–N": 1.918, "Ga–N": 1.966, "In–N": 2.106}, "band_gap_eV": {"HSE06": 3.017, "HSE06 with spin–orbit coupling": 3.017}, "standard_errors_of_the_random_cells_mean_eV": {"valence_edge": 0.019, "conduction_edge": 0.004, "gap": 0.022}, "small_cells_HSE06_valleys_above_its_own_conduction_edge_eV": {"Γ": [0.0], "U": [2.09, 2.16, 2.09], "K": [2.77], "M": [3.03, 3.01, 3.03]}, "small_cells_r2SCAN_splitting_of_top_two_valence_bands_by_strain_and_its_low_symmetry_eV": 0.026, "small_cells_own_highest_level_above_the_valence_edge_eV": 0.155, "structure_before_relaxing": {"cell_A": [[6.456, 0.0, 0.0], [-3.228, 5.591, 0.0], [0.0, 0.0, 10.501]], "symbols": ["Ga", "N", "Al", "N", "In", "N", "Al", "N", "Al", "N", "Ga", "N", "In", "N", "Al", "N", "In", "N", "Al", "N", "Al", "N", "Al", "N", "Al", "N", "In", "N", "In", "N", "Al", "N"], "positions_A": [[0.0, 1.864, 1.313], [0.0, 1.864, 3.281], [1.614, 0.932, 3.938], [1.614, 0.932, 0.656], [0.0, 1.864, 6.563], [0.0, 1.864, 8.532], [1.614, 0.932, 9.188], [1.614, 0.932, 5.907], [-1.614, 4.659, 1.313], [-1.614, 4.659, 3.281], [0.0, 3.727, 3.938], [0.0, 3.727, 0.656], [-1.614, 4.659, 6.563], [-1.614, 4.659, 8.532], [0.0, 3.727, 9.188], [0.0, 3.727, 5.907], [3.228, 1.864, 1.313], [3.228, 1.864, 3.281], [4.842, 0.932, 3.938], [4.842, 0.932, 0.656], [3.228, 1.864, 6.563], [3.228, 1.864, 8.532], [4.842, 0.932, 9.188], [4.842, 0.932, 5.907], [1.614, 4.659, 1.313], [1.614, 4.659, 3.281], [3.228, 3.727, 3.938], [3.228, 3.727, 0.656], [1.614, 4.659, 6.563], [1.614, 4.659, 8.532], [3.228, 3.727, 9.188], [3.228, 3.727, 5.907]]}, "structure_after_relaxing": {"cell_A": [[6.456, 0.0, 0.0], [-3.228, 5.591, 0.0], [0.0, 0.0, 10.569]], "symbols": ["Ga", "N", "Al", "N", "In", "N", "Al", "N", "Al", "N", "Ga", "N", "In", "N", "Al", "N", "In", "N", "Al", "N", "Al", "N", "Al", "N", "Al", "N", "In", "N", "In", "N", "Al", "N"], "positions_A": [[0.0, 1.834, 1.311], [0.0, 1.808, 3.305], [1.634, 0.928, 3.916], [1.518, 0.851, 0.59], [0.0, 1.869, 6.602], [0.0, 1.871, 8.773], [1.606, 0.923, 9.295], [1.744, 0.998, 5.821], [-1.621, 4.682, 1.257], [-1.543, 4.777, 3.157], [-0.0, 3.756, 3.788], [-0.0, 3.754, 0.714], [-1.576, 4.673, 6.68], [-1.596, 4.643, 8.825], [-0.0, 3.713, 9.387], [-0.0, 3.737, 5.704], [3.228, 1.849, 1.293], [3.228, 1.732, 3.385], [4.822, 0.928, 3.916], [4.938, 0.851, 0.59], [3.228, 1.832, 6.613], [3.228, 1.836, 8.625], [4.85, 0.923, 9.295], [4.712, 0.998, 5.821], [1.621, 4.682, 1.256], [1.543, 4.777, 3.157], [3.228, 3.753, 3.95], [3.228, 3.861, 0.635], [1.576, 4.673, 6.68], [1.596, 4.643, 8.825], [3.228, 3.72, 9.305], [3.228, 3.581, 6.066]]}}, "superlattice_before_relaxing": {"cell_A": [[6.456, 0.0, 0.0], [-3.228, 5.591, 0.0], [0.0, 0.0, 31.196]], "symbols": ["Al", "N", "Ga", "N", "Ga", "N", "Ga", "N", "Ga", "N", "Al", "N", "Ga", "N", "Ga", "N", "Ga", "N", "Ga", "N", "Ga", "N", "Ga", "N", "Ga", "N", "Ga", "N", "Ga", "N", "Ga", "N", "Al", "N", "Ga", "N", "Ga", "N", "Al", "N", "Ga", "N", "Ga", "N", "Ga", "N", "Ga", "N", "Ga", "N", "Al", "N", "In", "N", "Al", "N", "Al", "N", "Ga", "N", "In", "N", "Al", "N", "In", "N", "Al", "N", "Al", "N", "Al", "N", "Al", "N", "In", "N", "In", "N", "Al", "N", "Ga", "N", "Al", "N", "Al", "N", "Ga", "N", "In", "N", "Al", "N", "Al", "N", "In", "N"], "positions_A": [[0.0, 1.866, 1.273], [0.0, 1.906, 3.176], [1.608, 0.935, 3.809], [1.575, 0.951, 0.68], [0.0, 1.871, 6.368], [0.0, 1.866, 8.32], [1.61, 0.932, 8.944], [1.612, 0.933, 5.764], [-1.611, 4.658, 1.271], [-1.579, 4.639, 3.23], [0.0, 3.722, 3.805], [0.0, 3.685, 0.674], [-1.606, 4.656, 6.366], [-1.609, 4.659, 8.326], [-0.0, 3.724, 8.945], [0.0, 3.724, 5.708], [3.228, 1.862, 1.262], [3.228, 1.864, 3.211], [4.848, 0.935, 3.809], [4.881, 0.951, 0.68], [3.228, 1.862, 6.377], [3.228, 1.86, 8.335], [4.846, 0.932, 8.944], [4.844, 0.933, 5.764], [1.611, 4.658, 1.271], [1.579, 4.639, 3.23], [3.228, 3.729, 3.819], [3.228, 3.73, 0.659], [1.606, 4.656, 6.366], [1.609, 4.659, 8.326], [3.228, 3.729, 8.934], [3.228, 3.727, 5.773], [0.0, 1.866, 11.501], [0.0, 1.906, 13.404], [1.608, 0.935, 14.037], [1.575, 0.951, 10.908], [-1.611, 4.658, 11.499], [-1.579, 4.639, 13.458], [0.0, 3.722, 14.033], [0.0, 3.685, 10.902], [3.228, 1.862, 11.49], [3.228, 1.864, 13.439], [4.848, 0.935, 14.037], [4.881, 0.951, 10.908], [1.611, 4.658, 11.499], [1.579, 4.639, 13.458], [3.228, 3.729, 14.047], [3.228, 3.73, 10.887], [0.0, 1.834, 16.653], [-0.0, 1.808, 18.647], [1.634, 0.928, 19.258], [1.518, 0.851, 15.932], [-0.0, 1.869, 21.944], [-0.0, 1.871, 24.115], [1.606, 0.923, 24.637], [1.744, 0.998, 21.163], [-1.621, 4.682, 16.598], [-1.543, 4.777, 18.499], [0.0, 3.756, 19.13], [0.0, 3.754, 16.056], [-1.576, 4.673, 22.022], [-1.596, 4.643, 24.166], [-0.0, 3.713, 24.728], [-0.0, 3.737, 21.046], [3.228, 1.849, 16.635], [3.228, 1.732, 18.727], [4.822, 0.928, 19.258], [4.938, 0.851, 15.932], [3.228, 1.832, 21.955], [3.228, 1.836, 23.967], [4.85, 0.923, 24.637], [4.712, 0.998, 21.163], [1.621, 4.682, 16.598], [1.543, 4.777, 18.499], [3.228, 3.753, 19.292], [3.228, 3.861, 15.977], [1.576, 4.673, 22.022], [1.596, 4.643, 24.166], [3.228, 3.72, 24.647], [3.228, 3.581, 21.408], [0.0, 1.834, 27.222], [-0.0, 1.808, 29.216], [1.634, 0.928, 29.828], [1.518, 0.851, 26.501], [-1.621, 4.682, 27.168], [-1.543, 4.777, 29.068], [0.0, 3.756, 29.699], [0.0, 3.754, 26.626], [3.228, 1.849, 27.204], [3.228, 1.732, 29.296], [4.822, 0.928, 29.828], [4.938, 0.851, 26.501], [1.621, 4.682, 27.168], [1.543, 4.777, 29.068], [3.228, 3.753, 29.861], [3.228, 3.861, 26.547]]}, "superlattice_after_relaxing": {"cell_A": [[6.456, 0.0, 0.0], [-3.228, 5.591, 0.0], [0.0, 0.0, 31.196]], "symbols": ["Al", "N", "Ga", "N", "Ga", "N", "Ga", "N", "Ga", "N", "Al", "N", "Ga", "N", "Ga", "N", "Ga", "N", "Ga", "N", "Ga", "N", "Ga", "N", "Ga", "N", "Ga", "N", "Ga", "N", "Ga", "N", "Al", "N", "Ga", "N", "Ga", "N", "Al", "N", "Ga", "N", "Ga", "N", "Ga", "N", "Ga", "N", "Ga", "N", "Al", "N", "In", "N", "Al", "N", "Al", "N", "Ga", "N", "In", "N", "Al", "N", "In", "N", "Al", "N", "Al", "N", "Al", "N", "Al", "N", "In", "N", "In", "N", "Al", "N", "Ga", "N", "Al", "N", "Al", "N", "Ga", "N", "In", "N", "Al", "N", "Al", "N", "In", "N"], "positions_A": [[0.0, 1.857, 1.197], [0.0, 1.903, 3.116], [1.606, 0.932, 3.781], [1.565, 0.931, 0.572], [-0.0, 1.864, 6.354], [-0.0, 1.863, 8.308], [1.611, 0.931, 8.937], [1.61, 0.93, 5.737], [-1.592, 4.661, 1.256], [-1.567, 4.638, 3.208], [-0.0, 3.712, 3.787], [-0.0, 3.685, 0.577], [-1.609, 4.651, 6.341], [-1.611, 4.659, 8.305], [-0.0, 3.725, 8.927], [-0.0, 3.715, 5.687], [3.228, 1.83, 1.21], [3.228, 1.843, 3.167], [4.85, 0.932, 3.781], [4.891, 0.931, 0.572], [3.228, 1.858, 6.355], [3.228, 1.859, 8.317], [4.844, 0.931, 8.937], [4.846, 0.93, 5.737], [1.592, 4.661, 1.256], [1.567, 4.638, 3.208], [3.228, 3.718, 3.77], [3.228, 3.73, 0.762], [1.609, 4.651, 6.341], [1.611, 4.659, 8.305], [3.228, 3.728, 8.923], [3.228, 3.72, 5.735], [-0.0, 1.877, 11.492], [-0.0, 1.928, 13.393], [1.584, 0.932, 14.028], [1.578, 0.954, 10.907], [-1.606, 4.656, 11.497], [-1.571, 4.638, 13.454], [-0.0, 3.728, 14.072], [-0.0, 3.689, 10.882], [3.228, 1.87, 11.509], [3.228, 1.878, 13.476], [4.872, 0.932, 14.028], [4.878, 0.954, 10.907], [1.606, 4.656, 11.497], [1.571, 4.638, 13.454], [3.228, 3.764, 14.069], [3.228, 3.732, 10.882], [-0.0, 1.855, 16.655], [-0.0, 1.818, 18.658], [1.637, 0.936, 19.264], [1.505, 0.852, 15.96], [0.0, 1.87, 21.96], [0.0, 1.868, 24.139], [1.608, 0.924, 24.661], [1.745, 1.002, 21.176], [-1.611, 4.689, 16.612], [-1.534, 4.78, 18.515], [-0.0, 3.759, 19.156], [-0.0, 3.769, 16.005], [-1.58, 4.677, 22.038], [-1.599, 4.643, 24.19], [0.0, 3.712, 24.741], [0.0, 3.74, 21.074], [3.228, 1.857, 16.615], [3.228, 1.737, 18.725], [4.819, 0.936, 19.264], [4.951, 0.852, 15.96], [3.228, 1.835, 21.964], [3.228, 1.836, 23.99], [4.848, 0.924, 24.661], [4.711, 1.002, 21.176], [1.611, 4.688, 16.612], [1.534, 4.78, 18.515], [3.228, 3.756, 19.291], [3.228, 3.888, 16.031], [1.58, 4.677, 22.038], [1.599, 4.643, 24.19], [3.228, 3.717, 24.673], [3.228, 3.584, 21.417], [0.0, 1.84, 27.236], [0.0, 1.816, 29.232], [1.609, 0.914, 29.853], [1.522, 0.849, 26.531], [-1.611, 4.676, 27.187], [-1.521, 4.77, 29.09], [0.0, 3.748, 29.782], [0.0, 3.751, 26.636], [3.228, 1.84, 27.256], [3.228, 1.719, 29.372], [4.848, 0.914, 29.853], [4.935, 0.849, 26.531], [1.611, 4.676, 27.187], [1.521, 4.77, 29.09], [3.228, 3.772, 29.841], [3.228, 3.853, 26.584]]}, "run_times": ["r²SCAN+rVV10 relaxation of the 32-atom cell in our DFT code (32 atoms): 20 s on 16 vCPUs (Intel Xeon).", "HSE06 levels of the 32-atom cell in our DFT code (32 atoms): 42 s on 16 vCPUs (Intel Xeon).", "r²SCAN+rVV10 relaxation of a random cell of 256 atoms in our DFT code, 6 runs (256 atoms): 120 to 364 s each on 32 vCPUs (AMD EPYC, Intel Xeon).", "HSE06 levels of a random cell of 256 atoms in our DFT code, 6 runs (256 atoms): 118 to 201 s each on 32 vCPUs (AMD EPYC, Intel Xeon)."]}